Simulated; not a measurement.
{"title": "HF breaking the Ge–Ge back bond of (*Ge)₂(*GeH)Ge(OH), with a second HF as the proton's relay, on Ge(100)-(2×1), with one OH and one H on each dimer, and every OH on the same side of the row, at site 2", "sort": "cleavage of a back bond", "process": "chemical etching, by neutral molecules or atoms in a vacuum, with no ions, light or solvent", "equation": "(*Ge)₂(*GeH)Ge(OH) + HF(g) + HF(g) → (*Ge)(*GeH)GeF(OH) + *GeH + HF(g)", "notation": "A star marks an atom that is bound to the rest of the solid, a dot a dangling bond, and (g) one molecule or atom in the gas.", "surface": "Ge(100)-(2×1), with one OH and one H on each dimer, and every OH on the same side of the row.", "molecules": ["HF, hydrogen fluoride"], "series": [{"series": "A molecule breaks one of a surface atom's bonds (the etchant: HF; the surface: Ge(100)-(2×1), with one OH and one H on each dimer, and every OH on the same side of the row; the site: 2; the bond: to *Ge (a back bond); the atom's end groups: (OH); the atom's bonds to the solid: 3)", "what_changes": "the proton's relay", "here": "HF"}, {"series": "A molecule breaks one of a surface atom's bonds (the etchant: HF; the proton's relay: HF; the surface: Ge(100)-(2×1), with one OH and one H on each dimer, and every OH on the same side of the row; the site: 2; the atom's end groups: (OH); the atom's bonds to the solid: 3; the kind of bond: one to the solid)", "what_changes": "the bond", "here": "to *Ge (a back bond)"}, {"series": "A molecule breaks one of a surface atom's bonds (the etchant: HF; the proton's relay: HF; the atom's end groups: (OH); the atom's bonds to the solid: 3; the kind of bond: one to the solid)", "what_changes": "the surface and its site, and where an atom has unlike bonds the one that breaks", "here": "Ge(100)-(2×1), with one OH and one H on each dimer, and every OH on the same side of the row; site 2; (*Ge)₂(*GeH)Ge(OH); bond to *Ge (a back bond)"}], "method": {"slab": "The slab was cut from the bulk crystal, with 7 atomic layers and an H-capped back. The lowest 2 layers and their H are held. The best arrangements from annealing with the learned potential PET-MAD-S were at most 0.01 eV lower in DFT. For this record DFT relaxed all but the 32 held atoms of the slab's 84 (Ge₅₆H₂₄O₄), in a periodic cell of 11.31 by 11.31 Å at 90° (1.28 nm²) that is 27.5 Å high. The cell's sides and the held atoms' places were set beforehand, with our DFT code, another plane-wave PAW code.", "dft": "Plane-wave PAW DFT in VASP 6.6.1, with a cutoff of 500 eV, a 2×2 mesh of k-points shifted from Γ by 0.5 and 0.5 of a step, Gaussian smearing of 0.01 eV and a dipole correction. Each gas is one molecule in a box, at the same cutoff. The PAW datasets are VASP's F_GW_new, Ge_GW, Ge_d, H_GW and O_GW_new, whose projectors are applied in real space on slabs. Of an element's two, the one with the d shell as valence is for its atoms in the bonds that the search named, those that leave, those bound to N, O or F before the step, and a gas's. Structures were converged on r²SCAN+rVV10's own forces, to 0.045 eV/Å unless a doubt says otherwise, by our optimiser, in which a learned potential only chooses the next point. Each energy is then a single point from a fresh start, with its total moment held at a whole number. Where a closed shell on a slab had orbitals that polarise easily, or a narrow gap, a start with opposed moments was tried too, and a triplet if that won, if the gap was narrow or, in r²SCAN+rVV10, if one atom had filled and empty levels close together. A molecule with a small gap was tried at other total moments. Other methods began from r²SCAN+rVV10's moments, and on a slab kept an open shell's total. The lowest state is given, and that search can miss a lower one. The values in HSE06-D3(BJ), rev-vdW-DF2 and RPBE are such single points on r²SCAN+rVV10's structures, and not those methods' own minima or saddles. RPBE has no dispersion term, so can put a state that dispersion binds, as it does a large adsorbed molecule, far too high. Short launches in RPBE start each run, seed its spins, and print the charges of r²SCAN+rVV10's orbitals, which they then hold still. Their energies and forces, of which VASP can warn, aren't used. HSE06's exact exchange is on VASP's coarser grid (PRECFOCK = Fast), which by an estimate puts about 1% of such cases off by 0.02 to 0.05 eV, or over 10% of a small value.", "search": "Paths were searched with the potential PET-MAD (PET-MAD-S 1.6, learned from r²SCAN without spin), with D3(BJ) added. From 2 choices of reacting atoms it relaxed 179 poses with the bonds half made, tried to climb from 26 of them to saddles, and drove the bonds from 16 other starts, and found 9 paths, repeats included. 6 of the lowest paths were then tried in DFT. The record gives one that runs downhill from the gas if there is one, and otherwise the lowest, preferring those without side reactions. Each saddle has a negative curvature in DFT, and was followed down on both sides. A lower path, or another reaction altogether, may exist. Any barrier between the gas and the path's start wasn't searched for in DFT. Beside those counts, a second search from 36 new starts, with another learned potential, offered DFT one further path. The lowest product was also sought by a second search, from new starts. Adsorbed forms were then sought again, by 236 relaxations on PET-MAD, this time also keeping those in which a proton passes to a base. DFT relaxed none of the new forms.", "clusters": "A value “on a cluster” is the slab's in HSE06-D3(BJ), plus the named method's less HSE06-D3(BJ)'s on H18F2Ge9O, which is cut from each structure around the reacting atoms, with H on its 13 cut bonds. A gas is its own cluster. Those runs are PySCF's, all-electron and scalar-relativistic (X2C), with density fitting and no counterpoise correction. The functionals are in x2c-TZVPPall with added diffuse functions, and the VV10 and rVV10 terms are evaluated on densities that were converged without them. Whatever the cluster leaves out, such as most of a molecule's binding by dispersion, stays the hybrid's. As a test of the cut, the change from r²SCAN+rVV10 to HSE06-D3(BJ) in the barrier differs by 0.01 eV between cluster and slab, or 1% of that value. In six steps of deposition, ωB97M-V's values on a cluster lay a mean 0.07 eV (6%) from its values on the whole slab in our DFT code, mostly binding more, and 0.19 eV (25%) for one adsorption.", "zero_point_terms": "They are harmonic, from the vibrations of 14 atoms at and around the reacting bonds, with all the others held. DFT's are from central differences of 0.03 Å, which soften the turning of an X–H, so that a free H₂'s or HF's reads up to about 200i cm⁻¹. "}, "known_errors": ["Where 17 saddles from the same search were set against experiments, mostly for small molecules on silicon and metals, r²SCAN+rVV10's energy from the gas was off by 0.38 eV on average (70% of their mean size), and too low in 16. Against seven measured activation energies of eliminations from silanes, halodisilanes and germanes in the gas, r²SCAN+rVV10 with zero-point terms was off by 0.18 eV on average (8%), and missed our mark on the changes between like reactions (0.28 eV off, or about 100% of their mean size). On those molecules ωB97M-V (7%) and CCSD(T) (5%) met our marks. The highest step of one atom's removal didn't predict the measured activation energies of eight whole etches of Si and SiO₂, and missed our mark. Three of those, all by halogens or their atoms, had a stage for which no path to a stable product was found, and the other five were off by 0.8 eV on average (about 80%). These checks, and any counts of repeated searches, are from calculations in our DFT code, another code. The quickest 26 of 28 steps that were searched afresh in both codes had the same sort of outcome, though in one a search found only a part of the path. Their r²SCAN+rVV10 barriers and other energies differed by a mean 0.018 eV (under 2%), and by at most 0.05 eV but for two reaction energies (0.13 and 0.28 eV), whose searches probably found different products. The other 2 weren't compared.", "In a random 44 steps with a whole barrier, a harder search from another seed moved that by a mean 0.04 eV (3%), and lowered no highest saddle by over 0.05 eV, but in two it found only a barrier 0.3 or 0.5 eV (5 or 48%) higher. Of eight with a partial or stray path, it lowered one by 1.05 eV (75% of those barriers' mean). Of 11 with no barrier, it gave a saddle in one. ", "Energies are electronic ones, extrapolated to no smearing, with no zero-point, thermal or entropy terms and no spin–orbit coupling. They hold for this slab and coverage, and the slab's size wasn't varied for this case.", "A lower adsorbed form may still lie nearby. "], "reacting_bonds": {"mechanism_searched": "The reacting Ge atom gains F, and the Ge atom from which it parts gains H. The proton goes by way of a second HF, which takes it and gives up one of its own.", "site_and_mechanism": "by a relay", "bonds_to_form": ["Ge49–F85", "F87–H86", "Ge42–H88"], "bonds_to_break": ["F85–H86", "F87–H88", "Ge49–Ge42"]}, "outcome": "Two saddles were found on the path. On its path the second molecule reacts by itself, and relays no proton, and the first only takes its place afterwards.", "values": [{"quantity": "barrier", "definition": "The energy of saddle 1 less that of the adsorbed complex. It's the path's largest rise from a minimum to a later saddle. The path itself starts 0.26 eV above the latter, and no barrier between those two was calculated.", "eV": {"r²SCAN+rVV10": 1.95, "HSE06-D3(BJ)": 2.15, "rev-vdW-DF2": 1.87, "RPBE": 2.01, "ωB97M-V on a cluster": 2.22}, "agreement": "The slab's 3 methods with dispersion span 0.28 eV, or 14% of r²SCAN+rVV10's value.", "zero_point_term_to_add_eV": {"r²SCAN+rVV10": -0.19}}, {"quantity": "saddle's energy from the gas", "definition": "The energy of saddle 1 less that of the reactants apart. It's negative where the saddle lies below the gas's level.", "eV": {"r²SCAN+rVV10": 0.25, "HSE06-D3(BJ)": 0.6, "rev-vdW-DF2": 0.24, "RPBE": 1.06, "ωB97M-V on a cluster": 0.68}, "agreement": "The slab's 3 methods with dispersion agree on the sign, and span 0.36 eV, or 144% of r²SCAN+rVV10's value. RPBE, without dispersion, has the same sign as r²SCAN+rVV10.", "zero_point_term_to_add_eV": {"r²SCAN+rVV10": -0.01}}, {"quantity": "reverse barrier", "definition": "The energy of saddle 1 less that of the path's end. It's the largest such rise on the way back from the path's end.", "eV": {"r²SCAN+rVV10": 1.01, "HSE06-D3(BJ)": 1.04, "rev-vdW-DF2": 0.86, "RPBE": 0.96, "ωB97M-V on a cluster": 1.27}, "agreement": "The slab's 3 methods with dispersion span 0.18 eV, or 18% of r²SCAN+rVV10's value.", "zero_point_term_to_add_eV": {"r²SCAN+rVV10": -0.1}}, {"quantity": "adsorption energy", "definition": "The energy of the adsorbed complex less that of the reactants apart. It's negative where the gas binds, before it reacts. Only places near the reacting sites were searched.", "eV": {"r²SCAN+rVV10": -1.7, "HSE06-D3(BJ)": -1.55, "rev-vdW-DF2": -1.63, "RPBE": -0.95, "ωB97M-V on a cluster": -1.54}, "agreement": "The slab's 3 methods with dispersion agree on the sign, and span 0.15 eV, or 9% of r²SCAN+rVV10's value. RPBE, without dispersion, has the same sign as r²SCAN+rVV10.", "zero_point_term_to_add_eV": {"r²SCAN+rVV10": 0.18}}, {"quantity": "reaction energy", "definition": "The energy of the products apart less that of the reactants apart. It's negative where the step releases energy. The surface after was relaxed from this path's end, and may not be in its lowest form.", "eV": {"r²SCAN+rVV10": -0.13, "HSE06-D3(BJ)": 0.1, "rev-vdW-DF2": -0.06, "RPBE": 0.34, "ωB97M-V on a cluster": -0.04}, "agreement": "The slab's 3 methods with dispersion disagree on the sign, and span 0.23 eV, or 177% of r²SCAN+rVV10's value. RPBE, without dispersion, has the opposite sign to r²SCAN+rVV10.", "zero_point_term_to_add_eV": {"r²SCAN+rVV10": 0.02}}, {"quantity": "reaction energy to the lowest product found", "definition": "The same equation's energy, to the lowest product of a separate search over sites and conformers, which a learned potential proposed and DFT relaxed. No path to that product was calculated. This case's series take this value. Its route or site: by a relay. In it Ge41 is bonded to H88, Ge36, Ge33 and Ge56; Ge49 is bonded to O73, F85, Ge52 and Ge42; F85 is bonded to Ge49; H88 is bonded to Ge41.", "eV": {"r²SCAN+rVV10": -0.19, "HSE06-D3(BJ)": 0.06, "rev-vdW-DF2": -0.13, "RPBE": 0.26}, "agreement": "The slab's 3 methods with dispersion disagree on the sign, and span 0.25 eV, or 132% of r²SCAN+rVV10's value. RPBE, without dispersion, has the opposite sign to r²SCAN+rVV10."}, {"quantity": "reaction energy before anything leaves", "definition": "The energy of the path's end less that of the reactants apart.", "eV": {"r²SCAN+rVV10": -0.76, "HSE06-D3(BJ)": -0.44, "rev-vdW-DF2": -0.62, "RPBE": 0.11, "ωB97M-V on a cluster": -0.59}, "agreement": "The slab's 3 methods with dispersion agree on the sign, and span 0.32 eV, or 42% of r²SCAN+rVV10's value. RPBE, without dispersion, has the opposite sign to r²SCAN+rVV10.", "zero_point_term_to_add_eV": {"r²SCAN+rVV10": 0.1}}, {"quantity": "desorption energy of what leaves", "definition": "The energy of the products apart less that of the path's end. It includes the surface's relaxation afterwards, and no barrier to it was searched for.", "eV": {"r²SCAN+rVV10": 0.63, "HSE06-D3(BJ)": 0.54, "rev-vdW-DF2": 0.56, "RPBE": 0.23, "ωB97M-V on a cluster": 0.55}, "agreement": "The slab's 3 methods with dispersion agree on the sign, and span 0.09 eV, or 14% of r²SCAN+rVV10's value. RPBE, without dispersion, has the same sign as r²SCAN+rVV10.", "zero_point_term_to_add_eV": {"r²SCAN+rVV10": -0.08}}], "rate_constants": {"about": "log₁₀ of rates in s⁻¹ over one saddle at one site, by harmonic transition-state theory. Each takes its method's energies, and r²SCAN+rVV10's quantum vibrations of the atoms that the zero-point terms cover, with those under 50 cm⁻¹ raised to that. The spread is that of the methods with dispersion. It isn't the whole error, since tunnelling, other paths, anharmonic motion and the other atoms' entropy are left out. None is given where a barrier is too low for the theory, or from a molecule that the method binds by under 3kT. They haven't been checked against measurements, and aren't rates of growth or etching.", "tables": [{"of": "From the adsorbed complex over saddle 1. The molecule can desorb instead, so this doesn't rank gases by how readily they react.", "rates": [{"celsius": 25, "log10_per_second": {"r²SCAN+rVV10": -16.9, "HSE06-D3(BJ)": -20.1, "rev-vdW-DF2": -15.5, "RPBE": -17.8, "ωB97M-V on a cluster": -21.3}, "spread_in_decades": 5.8}, {"celsius": 250, "log10_per_second": {"r²SCAN+rVV10": -3.7, "HSE06-D3(BJ)": -5.6, "rev-vdW-DF2": -2.9, "RPBE": -4.2, "ωB97M-V on a cluster": -6.2}, "spread_in_decades": 3.3}, {"celsius": 600, "log10_per_second": {"r²SCAN+rVV10": 3.4, "HSE06-D3(BJ)": 2.3, "rev-vdW-DF2": 3.9, "RPBE": 3.1, "ωB97M-V on a cluster": 1.9}, "spread_in_decades": 2.0}]}, {"of": "Backwards from the path's end over saddle 1. The molecule can desorb instead, so this doesn't rank gases by how readily they react.", "rates": [{"celsius": 25, "log10_per_second": {"r²SCAN+rVV10": -2.7, "HSE06-D3(BJ)": -3.2, "rev-vdW-DF2": -0.1, "RPBE": -1.8, "ωB97M-V on a cluster": -7.1}, "spread_in_decades": 7.0}, {"celsius": 250, "log10_per_second": {"r²SCAN+rVV10": 4.1, "HSE06-D3(BJ)": 3.8, "rev-vdW-DF2": 5.5, "RPBE": 4.6, "ωB97M-V on a cluster": 1.5}, "spread_in_decades": 4.0}, {"celsius": 600, "log10_per_second": {"r²SCAN+rVV10": 7.7, "HSE06-D3(BJ)": 7.5, "rev-vdW-DF2": 8.6, "RPBE": null, "ωB97M-V on a cluster": 6.2}, "spread_in_decades": 2.4}]}]}, "notes": ["Where two minima follow each other on the path, the saddle between them wasn't located. They can differ in conformation or in bonding."], "states": {"about": "All of these are r²SCAN+rVV10's, unless a key names another method. An atom's number is its place in the cell, and a bonded neighbour is any atom within about 1.3 times the sum of the covalent radii, which at a saddle can be a mere contact. Energies count from the surface before the step, with any arriving gas far away. An imaginary wavenumber is from DFT's curvature along a direction that the optimiser's model gave, so its size is roughly a lower limit. Stiff vibrations are the harmonic ones above 1300 cm⁻¹, of the atoms around the reacting bonds alone. A slab's gap and edges are those of the whole thin slab at its k-points, surface states and underside included, so they aren't the material's own. Those points omit Γ, so they can overstate even the slab's gap, and serve only to compare states. Where a molecule has no bound empty level, its LUMO is a state of its box. The dipole is the whole cell's, and is positive where its positive end is on top. Bader's charges are left out where their basins were doubtful, and on a slab with covalent bonds between like atoms, where their signs can mislead. Hirshfeld's are on another scale, and are usually several times smaller. ", "in_order": [{"state": "the surface before the step", "is": "a minimum", "lengths_Å": {"Ge49–Ge42": 2.44}, "stiff_vibrations_per_cm": [2085, 3760], "bonded_neighbours_Å": {"Ge42": "Ge49 2.44, Ge50 2.45, Ge37 2.45, Ge34 2.47", "Ge49": "O73 1.80, Ge42 2.44, Ge41 2.45, Ge52 2.52"}, "hirshfeld_charges_e": {"Ge42": -0.01, "Ge49": 0.17}, "gap_eV": {"r²SCAN+rVV10": 1.4, "HSE06-D3(BJ)": 1.77}, "band_edges_from_the_vacuum_eV": {"r²SCAN+rVV10": {"highest_filled": -5.08, "lowest_empty": -3.68}, "HSE06-D3(BJ)": {"highest_filled": -5.31, "lowest_empty": -3.54}}, "dipole_e_Å": -0.15}, {"state": "the first arriving gas", "is": "a molecule of HF", "lengths_Å": {"F85–H86": 0.92}, "stiff_vibrations_per_cm": [4055], "bonded_neighbours_Å": {"F85": "H86 0.92", "H86": "F85 0.92"}, "hirshfeld_charges_e": {"F85": -0.22, "H86": 0.22}, "homo_lumo_gap_eV": {"r²SCAN+rVV10": 9.72, "HSE06-D3(BJ)": 10.73}}, {"state": "the second arriving gas", "is": "a molecule of HF", "lengths_Å": {"F87–H88": 0.92}, "stiff_vibrations_per_cm": [4055], "bonded_neighbours_Å": {"F87": "H88 0.92", "H88": "F87 0.92"}, "hirshfeld_charges_e": {"F87": -0.22, "H88": 0.22}, "homo_lumo_gap_eV": {"r²SCAN+rVV10": 9.72, "HSE06-D3(BJ)": 10.73}}, {"state": "the adsorbed complex", "is": "a minimum off the path, the lowest that was found with the gas whole, which may lie at another site", "energy_eV": -1.7, "lengths_Å": {"F87–H86": 3.42, "F85–H86": 1.0, "F87–H88": 0.99, "H88–O83": 1.45, "H86–O73": 1.45}, "stiff_vibrations_per_cm": [2095, 2574, 2652, 3452], "bonded_neighbours_Å": {"O73": "H74 0.98, Ge49 1.83", "O83": "H84 0.97, Ge56 1.85", "F85": "H86 1.00", "H86": "F85 1.00", "F87": "H88 0.99", "H88": "F87 0.99"}, "hirshfeld_charges_e": {"O73": -0.25, "O83": -0.25, "F85": -0.2, "H86": 0.11, "F87": -0.2, "H88": 0.12}, "gap_eV": {"r²SCAN+rVV10": 1.39, "HSE06-D3(BJ)": 1.75}, "dipole_e_Å": -0.36}, {"state": "the path's start", "is": "a minimum", "energy_eV": -1.44, "lengths_Å": {"Ge49–F85": 4.16, "F87–H86": 1.4, "Ge42–H88": 3.9, "F85–H86": 0.98, "F87–H88": 1.06, "Ge49–Ge42": 2.47}}, {"state": "saddle 1", "is": "a saddle", "energy_eV": 0.25, "lengths_Å": {"Ge49–F85": 4.21, "F87–H86": 1.36, "Ge42–H88": 1.73, "F85–H86": 1.0, "F87–H88": 1.49, "Ge49–Ge42": 2.81}, "angles_deg": {"H86–F85–Ge49": 41, "Ge42–Ge49–F85": 54, "F85–H86–F87": 173, "H88–F87–H86": 92, "F87–H88–Ge42": 145, "Ge49–Ge42–H88": 41}, "imaginary_wavenumber_per_cm": 577, "stiff_vibrations_per_cm": [2107, 2519, 3717], "bonded_neighbours_Å": {"Ge42": "H88 1.73, Ge50 2.45, Ge37 2.46, Ge34 2.48, Ge49 2.81", "Ge49": "O73 1.77, H88 1.88, Ge41 2.45, Ge52 2.49, Ge42 2.81", "F85": "H86 1.00", "H86": "F85 1.00", "F87": "none", "H88": "Ge42 1.73, Ge49 1.88"}, "hirshfeld_charges_e": {"Ge42": 0.04, "Ge49": 0.25, "F85": -0.2, "H86": 0.1, "F87": -0.23, "H88": -0.01}, "gap_eV": {"r²SCAN+rVV10": 1.37, "HSE06-D3(BJ)": 1.73}, "dipole_e_Å": -0.55}, {"state": "intermediate 1", "is": "a minimum", "energy_eV": -0.05, "lengths_Å": {"Ge49–F85": 3.94, "F87–H86": 1.14, "Ge42–H88": 1.64, "F85–H86": 1.14, "F87–H88": 2.47, "Ge49–Ge42": 3.25}, "other_bonds_since_the_reactants": "Ge49–H88 formed"}, {"state": "intermediate 2", "is": "a minimum", "energy_eV": -0.72, "lengths_Å": {"Ge49–F85": 3.56, "F87–H86": 1.51, "Ge42–H88": 1.54, "F85–H86": 0.96, "F87–H88": 2.34, "Ge49–Ge42": 3.72}, "other_bonds_since_the_reactants": "Ge49–F87 formed"}, {"state": "saddle 2", "is": "a saddle", "energy_eV": 0.05, "lengths_Å": {"Ge49–F85": 2.23, "F87–H86": 1.12, "Ge42–H88": 1.54, "F85–H86": 1.17, "F87–H88": 2.41, "Ge49–Ge42": 3.57}, "angles_deg": {"H86–F85–Ge49": 72, "Ge42–Ge49–F85": 68, "F85–H86–F87": 150, "H88–F87–H86": 76, "F87–H88–Ge42": 142, "Ge49–Ge42–H88": 18}, "imaginary_wavenumber_per_cm": 294, "stiff_vibrations_per_cm": [1664, 2015, 2103, 3564], "bonded_neighbours_Å": {"Ge42": "H88 1.54, Ge37 2.43, Ge34 2.44, Ge50 2.44", "Ge49": "O73 1.77, F87 2.15, F85 2.23, Ge52 2.51, Ge41 2.51", "F85": "H86 1.17, Ge49 2.23", "H86": "F87 1.12, F85 1.17", "F87": "H86 1.12, Ge49 2.15", "H88": "Ge42 1.54"}, "hirshfeld_charges_e": {"Ge42": 0.04, "Ge49": 0.33, "F85": -0.21, "H86": 0.11, "F87": -0.2, "H88": -0.08}, "gap_eV": {"r²SCAN+rVV10": 1.36, "HSE06-D3(BJ)": 1.75}, "dipole_e_Å": -0.41}, {"state": "the path's end", "is": "a minimum", "energy_eV": -0.76, "lengths_Å": {"Ge49–F85": 1.81, "F87–H86": 0.96, "Ge42–H88": 1.54, "F85–H86": 1.53, "F87–H88": 2.9, "Ge49–Ge42": 3.72}, "stiff_vibrations_per_cm": [2074, 2100, 3326, 3522], "bonded_neighbours_Å": {"Ge42": "H88 1.54, Ge37 2.43, Ge34 2.43, Ge50 2.45", "Ge49": "O73 1.78, F85 1.81, Ge52 2.48, Ge41 2.51", "F85": "Ge49 1.81", "H86": "F87 0.96", "F87": "H86 0.96", "H88": "Ge42 1.54"}, "hirshfeld_charges_e": {"Ge42": 0.04, "Ge49": 0.33, "F85": -0.19, "H86": 0.13, "F87": -0.18, "H88": -0.08}, "gap_eV": {"r²SCAN+rVV10": 1.41, "HSE06-D3(BJ)": 1.78}, "dipole_e_Å": -0.45}, {"state": "the surface after the step", "is": "a minimum", "lengths_Å": {"Ge49–F85": 1.78, "Ge42–H88": 1.53, "Ge49–Ge42": 3.7}, "stiff_vibrations_per_cm": [2094, 2098, 3548], "bonded_neighbours_Å": {"Ge42": "H88 1.53, Ge37 2.43, Ge34 2.43, Ge50 2.44", "Ge49": "O73 1.78, F85 1.78, Ge52 2.48, Ge41 2.54", "F85": "Ge49 1.78", "H88": "Ge42 1.53"}, "hirshfeld_charges_e": {"Ge42": 0.03, "Ge49": 0.33, "F85": -0.24, "H88": -0.08}, "gap_eV": {"r²SCAN+rVV10": 1.42, "HSE06-D3(BJ)": 1.79}, "band_edges_from_the_vacuum_eV": {"r²SCAN+rVV10": {"highest_filled": -5.43, "lowest_empty": -4.01}, "HSE06-D3(BJ)": {"highest_filled": -5.67, "lowest_empty": -3.89}}, "dipole_e_Å": -0.39}, {"state": "the leaving gas", "is": "a molecule of HF", "lengths_Å": {"F87–H86": 0.92}, "stiff_vibrations_per_cm": [4048], "bonded_neighbours_Å": {"H86": "F87 0.92", "F87": "H86 0.92"}, "hirshfeld_charges_e": {"H86": 0.22, "F87": -0.22}, "homo_lumo_gap_eV": {"r²SCAN+rVV10": 9.72, "HSE06-D3(BJ)": 10.72}}]}, "structures": {"about": "Positions in Å of the reacting groups and the atoms that hold them, with the vacuum along +z. The minima and saddles are r²SCAN+rVV10's. The slab is periodic in its plane, so two bonded atoms may be printed a cell apart.", "the path's start": "Ge34 5.65 8.49 12.76; Ge37 8.46 5.67 12.52; Ge41 4.33 4.15 13.86; Ge42 7.13 7.02 14.12; Ge49 6.16 5.03 15.20; Ge50 9.08 7.95 15.31; Ge52 7.98 3.31 15.28; O73 5.45 5.17 16.92; F85 6.13 8.94 16.61; H86 5.57 8.29 17.09; F87 4.81 7.30 17.72; H88 5.09 6.34 17.38", "saddle 1": "Ge34 5.66 8.53 12.70; Ge37 8.47 5.60 12.49; Ge41 4.28 4.13 14.04; Ge42 7.20 7.07 13.99; Ge49 6.20 4.85 15.38; Ge50 9.06 7.95 15.34; Ge52 8.10 3.24 15.28; O73 5.98 5.15 17.11; F85 5.99 8.86 16.66; H86 5.38 8.14 16.31; F87 4.66 7.17 15.70; H88 5.86 6.65 14.99", "saddle 2": "Ge34 5.65 8.55 12.65; Ge37 8.47 5.64 12.47; Ge41 4.29 4.12 14.09; Ge42 7.19 7.13 13.90; Ge49 6.00 4.42 15.91; Ge50 9.02 7.94 15.29; Ge52 8.11 3.18 15.37; O73 5.53 3.41 17.28; F85 7.12 5.92 17.11; H86 6.00 6.24 17.09; F87 4.95 6.10 16.73; H88 6.25 6.20 14.70", "the path's end": "Ge34 5.66 8.55 12.64; Ge37 8.47 5.65 12.47; Ge41 4.29 4.11 14.14; Ge42 7.17 7.12 13.90; Ge49 6.00 4.26 15.98; Ge50 9.00 7.95 15.29; Ge52 8.14 3.14 15.38; O73 5.50 3.13 17.25; F85 6.09 5.77 16.98; H86 5.84 7.27 16.81; F87 5.80 8.21 16.69; H88 6.20 6.19 14.65"}, "run_times": ["search for the step's paths with the learned potential PET-MAD and D3(BJ) (88 atoms): 4,883 s on 16 vCPUs (AMD EPYC).", "starts for a second search with the learned potential PET-MAD and D3(BJ) (88 atoms): 236 s on 8 vCPUs (AMD EPYC).", "searches for saddles and their ends with a learned potential, and not DFT (88 atoms): 147 s on one shared H100.", "single points on a second search's paths with the learned potential PET-MAD and D3(BJ) (88 atoms): 105 s on 4 vCPUs (AMD EPYC).", "search for the lowest product with the learned potential PET-MAD and D3(BJ), 2 runs (86 to 88 atoms): 282 to 306 s each on 16 vCPUs (AMD EPYC).", "first guesses at the step's saddles with the learned potential PET-MAD and D3(BJ) (86 atoms): 256 s on 16 vCPUs (AMD EPYC).", "relaxations with a learned potential, and not DFT (86 atoms): 36 s on one shared H100.", "checks of the proposed structures with the learned potential PET-MAD and D3(BJ) (86 atoms): 24 s on 8 vCPUs (Intel Xeon).", "search for adsorbed complexes with the learned potential PET-MAD and D3(BJ), 2 runs (88 atoms): 703 to 898 s each on 16 vCPUs (AMD EPYC).", "single points of a molecule or a capped cluster in HSE06-D3(BJ), ωB97M-V, r²SCAN+rVV10, in a triple-zeta basis, in PySCF (26 atoms): 490 s on 16 vCPUs (AMD EPYC).", "single points of a molecule or a capped cluster in HSE06-D3(BJ), ωB97M-V, r²SCAN+rVV10, in a triple-zeta basis, in PySCF, 2 runs (2 atoms): 7 to 10 s each on 8 vCPUs (AMD EPYC).", "single points of a molecule or a capped cluster in HSE06-D3(BJ), ωB97M-V, r²SCAN+rVV10, in a triple-zeta basis, in PySCF, 5 runs (28 to 30 atoms): 288 to 449 s each on 32 vCPUs (AMD EPYC, Intel Xeon)."]}